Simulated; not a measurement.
{"formula": "Mg3TeO6", "space_group": "R-3", "property": "point defect", "of": {"defect": "C on O's site", "site": ["O", "18f", 0.0291, 0.2017, 0.4006]}, "method": {"name": "r²SCAN supercell at one k-point, searched from several starting structures in PBEsol, relaxed in VASP, given its energies by single points in our DFT code, corrected for its size, and set against HSE06's band edges", "program": "VASP 6.6.1 for the supercells' structures, with our DFT code for their energies, our DFT code for the band edges and the permittivity, and pydefect 0.10.1 for the correction", "known_error": "Twenty-four acceptors' levels were 0.26 eV from measured ones on average, and mostly too deep; formation energies were 0.5 eV off for Schottky and Frenkel pairs, nearly all in halides, and a like calculation of neutral oxygen vacancies was 0.8 eV off. All those tests but the oxygen vacancies' had VASP's energies for the supercells, and not our DFT code's. The cells weren't relaxed again in our DFT code, which would usually change the energies only slightly. A capture's relaxation and emission peak are more sensitive to that."}, "notes": ["The remaining notes are on the crystal's structure and ground state.", "The gap in r²SCAN is typically 20 to 30% too narrow, by our tests."], "caution": "Some of these results are doubtful; see the notes after them.", "values": {"host_band_gap_eV": 5.1, "stable_charges": [4, 3, 2, 1, 0, -1], "further_charges_may_be_stable": true, "transition_levels": [{"charges": "+4/+3", "above_valence_band_eV": 1.63, "below_conduction_band_eV": 3.47}, {"charges": "+3/+2", "above_valence_band_eV": 1.79, "below_conduction_band_eV": 3.31}, {"charges": "+2/+1", "above_valence_band_eV": 2.53, "below_conduction_band_eV": 2.57}, {"charges": "+1/0", "above_valence_band_eV": 3.59, "below_conduction_band_eV": 1.51}, {"charges": "0/-1", "above_valence_band_eV": 3.92, "below_conduction_band_eV": 1.18}], "formation_energy_with_fermi_level_at_valence_band_top_eV": {"+4": null, "+3": 0.05, "+2": 1.84, "+1": 4.37, "0": 7.96, "-1": 11.88}, "formation_energy_with_fermi_level_in_mid_gap_eV": 6.92, "growth_for_these_energies": {"favours_the_defect": "most", "chemical_potentials_from_elements_at_0_K_eV": {"C": -1.42, "O": -1.84}, "in_equilibrium_with": ["elemental Te", "solid MgO from the Materials Project", "solid MgCO₃ from the Materials Project"]}, "unpaired_electrons": {"+4": null, "+3": 1, "+2": 0, "+1": 1, "0": 2, "-1": 1}, "capture_of_a_carrier": {"charge_before": 2, "captures": "electron", "zero_phonon_line_eV": 2.57, "relaxation_energy_eV": null, "mean_phonon_energy_meV": null, "huang_rhys_factor": null, "classical_barrier_to_nonradiative_capture_eV": null, "emission_peak_if_radiative_eV": null, "emission_width_at_300_K_eV": null}}, "structure": {"cell": {"a": 8.6, "c": 10.323}, "sites": [["Mg", "18f", 0.0404, 0.2654, 0.2111], ["Te", "3a", 0, 0, 0], ["Te", "3b", 0, 0, 0.5], ["O", "18f", 0.025, 0.1857, 0.8844], ["O", "18f", 0.0291, 0.2017, 0.4006]], "relaxed_in": "r²SCAN", "starting_structure": "a calculated one from the Materials Project"}, "ground_state": {"method": "r²SCAN", "program": "our DFT code", "energy_above_hull_meV_per_atom": 0, "magnetic_order": "none"}, "notes_on_the_results": {"notes": ["Charges from +4 to −2 were calculated, in a supercell of 80 atoms whose images lie 10.3 Å apart. There, at one mean-value k-point, away from Γ, VASP relaxed 25 defect structures with PBEsol, and then, with r²SCAN, the best at each charge that the defect held. A relaxation stops, often at its first step in the second functional, once it is predicted to gain under 4 meV more in the first or 8 meV in the second, and that gain is counted. One that runs out of steps may have up to 50 meV left. The size correction (after Kumagai and Oba) uses a static permittivity of 7.6 to 9.2 by axis. Of two sites it is on the one that is lowest at a charge of −2, by 0.05 eV in PBEsol. Its other charges were started only there, and on another site its levels may differ.", "Aligned by the mean electrostatic potential, HSE06's valence-band top lies 0.86 eV below r²SCAN's, and its conduction-band bottom 0.29 eV above r²SCAN's, whose gap is 3.95 eV with the supercell's settings. These values leave out spin–orbit coupling, which hardly changes the ground state's gap. Unless it is said below, a deep level stays put while those edges move, so its depth changes by that edge's shift.", "The formation energies and levels are from single points in our DFT code with r²SCAN, at the same k-point, on the structures that VASP relaxed: the perfect cell's and the defect's at charges of +4, +3, +2, +1, 0, −1 and −2, and also as the trapped electron distorts it. The elements' energies are our DFT code's too, as the chemical potentials are. The structures, the spins, the orbitals that decide which states count and the relaxation that follows a capture are VASP's. So are r²SCAN's own gap and band edges above, and the energy by which the perfect crystal traps a carrier, which therefore compares only roughly with the energies here.", "At a charge of −2, it has 1 Te at 1.91 Å and 3 Mg at 2.02 to 2.15 Å, where O had 1 Te at 1.92 Å and 3 Mg at 2.02 to 2.27 Å. At a charge of −1, with one unpaired electron and 70% of the atoms' spin on one C, it has 1 Te at 1.98 Å and 3 Mg at 2.08 to 2.27 Å, where O had 1 Te at 1.92 Å and 3 Mg at 2.02 to 2.27 Å. At a charge of 0, with two unpaired electrons and 72% of the atoms' spin on one C, it has 1 Te at 2.02 Å and 3 Mg at 2.14 to 2.39 Å, where O had 1 Te at 1.92 Å and 3 Mg at 2.02 to 2.27 Å. At a charge of +1, with one unpaired electron and 44% of the atoms' spin on one C, it has 2 O at 1.34 Å and 2 Mg at 2.32 to 2.36 Å, where O had 1 Te at 1.92 Å and 3 Mg at 2.02 to 2.27 Å (of which 1 Mg is now 4.41 Å away and 1 Te is now 3.26 Å away), and lies 2.6 Å off the site, and 2 O atoms have moved 0.9 to 1.0 Å off their sites. At a charge of +2, it has 2 O at 1.27 to 1.35 Å and 1 Mg at 2.12 Å, where O had 1 Te at 1.92 Å and 3 Mg at 2.02 to 2.27 Å (of which 2 Mg are now 2.54 to 3.87 Å away and 1 Te is now 2.74 Å away), and lies 1.9 Å off the site, and one O atom has moved 0.9 Å off its site.", "At a charge of +2 the defect can capture an electron from the conduction-band bottom, which frees 2.57 eV. The energy that the atoms then give to phonons is uncertain, since before they move the captured carrier may lie partly in a band, so it isn't given, and nor is what follows from it. Any error in HSE06's gap passes into these energies. The electron is taken from its band's edge, though by this method it first traps itself in this crystal, by 0.49 eV, which would lower the zero-phonon line by as much.", "At a charge of −2, but for the move of the conduction-band bottom to HSE06's, electrons are bound hardly more deeply than in the perfect crystal, if at all, and may lie on the host. So that charge isn't counted. Whether a charge more negative than −1 is stable isn't known, since that turns on an energy that this method can't give.", "These numbers aren't settled, and are only for information. With the Fermi level at the valence-band top, the formation energy came out at 16.98 eV at a charge of −2. Counted from the valence-band top, the runs put the level (−1/−2) at 5.10 eV.", "O₂ is taken as no richer than at 1000 K and 1 bar, and all else is at 0 K. With the Fermi level near enough to the valence-band top its energy is below zero, so it would form until it had pushed the Fermi level back.", "The size correction reaches 3.5 eV, so the energy at a charge of +4 and +3 is less sure. The charge +3 is stable by only 0.08 eV, which is within this method's error, so it may not be stable at all. Its structure at a charge of +4 and +3 isn't described here, and may differ by bonds that are broken or made. No charge more positive than +4 was calculated, though it may reach one, so a level may be missing, and the formation energy too high. Each charge's spin was chosen at a k-point that splits degenerate levels, and in PBEsol unless another came close there, so a higher one may be the true one. At a charge of +1 it has moved so far that it is really an interstitial beside a vacancy. Only the nearest neighbours are listed, so longer bonds may be left out. HSE06 often makes so wide a gap too narrow, by a few tenths of an eV or, in the widest, by over 2 eV, so levels may lie further from one edge or both than is given, and one just inside the true gap may be missed. The edges' error also passes into the formation energies of charged states, and of those with a shallow or localised carrier.", "With two or more holes, this defect may have a lower structure than the search found, since the atoms around it can then bond or move in more ways than were tried. So the values that this is likeliest to change aren't given, and the others are for the structures that were found.", "The remaining notes are on the crystal's structure and ground state.", "Learned potentials relaxed some other structures of this formula and put them higher, and DFT didn't calculate them, so one may still be lower."]}, "run_times": {"this_property": ["Our DFT code, r²SCAN single point, 10 runs: from 5 s (20 atoms, 54 k-points) to 51 s (80 atoms, 1 k-point, spin-polarised, charged cell) on 4 vCPUs, summing to 5.3 min.", "Our DFT code, HSE06 single point with band energies (20 atoms, 3×3×3 k-mesh, bands at 2 k-points): 34 s on 16 vCPUs (AMD EPYC).", "Our DFT code, r²SCAN single point with band energies, 2 runs (20 atoms, 108 k-points): 10 s (bands at 4 k-points) and 28 s (bands at 14 k-points) on 4 vCPUs.", "Our DFT code, r²SCAN DFPT Γ-point phonons, permittivity and Born charges with their ground state (20 atoms, 54 k-points, further k-points of its own for the field's response): 30 s on 16 vCPUs (AMD EPYC).", "pydefect, finite-size charge corrections, 36 runs: 2 to 4 s each on 4 vCPUs (AMD EPYC), summing to 88 s.", "Its runs, timed or not, include those on the perfect crystal, and any on an element, but not those behind its hull of competing phases."]}}